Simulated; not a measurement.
{"formula": "BeSe", "space_group": "F-43m", "property": "relaxed structure and formation energy", "method": {"name": "r²SCAN", "program": "dft", "known_error": "On compounds other than oxides and halides in our tests, it missed measured formation enthalpies by 0.06 eV per atom and volumes by 1.6% on average. Its competing phases and elements may have used one too. Put on one zero, their energies agreed within 0.13 meV per atom in nine of ten, but about one magnetic run in fifty ended in another state."}, "notes": ["A learned potential took the relaxation's first steps, and DFT finished it. No distortion of lower symmetry was looked for, except any that an order of spins or orbitals brings, so the crystal may be unstable against one.", "The hull is built from a list of measured and predicted phases of these elements, in the same method. Most of those were relaxed by a learned potential and then loosely by DFT, which in a few left the potential's cell as it was.", "The formation energy is relative to hcp Be and trigonal Se.", "The list of phases keeps few compounds that are far from stable, so others may well be bound, and the lowest mixture would then be lower.", "The gap in r²SCAN is typically 20 to 30% too narrow, by our tests."], "values": {"formation_energy_eV_per_atom": -0.939, "energy_above_hull_meV_per_atom": 0, "cohesive_energy_eV_per_atom": 4.1, "band_gap_eV": 3.12, "gap_is_direct": false, "least_direct_gap_eV": 5.04, "density_g_per_cm3": 4.25, "volume_Å3_per_atom": 17.19, "magnetic_order": "none", "dimensions_of_bonding": 3, "is_polar": false, "nearest_neighbours_Å": {"Be–Se": 2.24}, "neighbours": {"Be": "4 Se at 2.24 Å [BeSe₄ tetrahedron]", "Se": "4 Be at 2.24 Å"}, "shortest_distances_of_other_pairs_Å": {"Be–Be": 3.65}, "lowest_mixture_of_other_formulas": [{"formula": "Be", "share_of_atoms": 0.5}, {"formula": "Se", "share_of_atoms": 0.5}], "energy_above_that_mixture_meV_per_atom": -939}, "measured": ["The measured bulk modulus is 92.2 GPa (quoted by Rai et al., Fizika i Tekhnika Poluprovodnikov, 2014).", "The measured highest Raman-active phonon that isn't an LO mode is 501 cm⁻¹, by Raman spectroscopy, on a film (Pages et al., Applied Physics Letters, 2000).", "Measured: band gap 4.3 eV (adamantine, 300 K).", "Measured: band gap 4.2 eV.", "Measured: cohesive energy 725 kJ/mol (heats of formation).", "Measured: cohesive energy 725 kJ/mol, or 3.76 eV per atom (heats of formation).", "Measured: density 4.315 g/cm³ (sphalerite).", "Measured: density 4.32 g/cm³ (zincblende, calculated (X-ray) density).", "Measured: density 4.32 g/cm³.", "Measured: smallest direct gap 5.5 eV (zincblende, direct gap at zone centre)."], "structure": {"cell": {"a": 5.162}, "sites": [["Be", "4a", 0, 0, 0], ["Se", "4c", 0.25, 0.25, 0.25]], "relaxed_in": "r²SCAN", "before_relaxation": {"source": "a calculated one from the Materials Project", "space_group": "F-43m", "cell": {"a": 5.168}, "sites": [["Be", "4a", 0, 0, 0], ["Se", "4c", 0.25, 0.25, 0.25]]}}, "notes_on_the_results": {"notes": ["Through its 4 Se, Be shares corners with 12 Be (Be–Se–Be 109°).", "Another structure of this formula, one built by analogy with a form of MgSe, in space group P6_3mc, lies 7 meV per atom above the crystal.", "The relaxed crystal is itself among the listed phases, one from the Materials Project, and the Materials Project or the COD lists a sample in its space group.", "No moments survive from a start with parallel spins.", "The band gap is indirect, from Γ to X. The least direct gap lies at Γ."]}, "run_times": {"relaxation_and_ground_state": ["r²SCAN single point, 2 runs (2 atoms): 3 s (7×7×7 k-mesh, spin-polarised) and 4 s (10×10×10 k-mesh) on 4 vCPUs.", "r²SCAN relaxation (2 atoms, 7×7×7 k-mesh, 4 steps): 5 s on 4 vCPUs (Intel Xeon 6975P-C).", "r²SCAN single point with band energies, 2 runs (2 atoms, 7×7×7 k-mesh): 5 s (bands at 68 k-points) and 8 s (bands at 11 k-points) on 4 vCPUs.", "Together these used 1.7 vCPU-minutes."]}}